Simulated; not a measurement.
{"formula": "Y2HfAs3", "space_group": "I4/mmm", "property": "Bader charges", "method": {"name": "r²SCAN, with Bader's analysis of the density", "program": "our DFT code", "known_error": "In our tests on over 100 crystals, our DFT code's and VASP's mean charges of an element differed by 0.01 e in the median, and by about 0.3 e at most, in perchlorates, where our DFT code's match a calculation with all the electrons."}, "notes": ["Sites are numbered by element in the order of the structure's list, and are given only where an element's atoms differ by 0.05 e or more.", "A Bader charge is not an oxidation state: in a salt it's usually smaller, and in an alloy it also counts how the atoms share the space.", "Our own script averages the atoms' charges, and gives any maximum of the density on a bond between two like atoms of a non-metal or metalloid to those atoms.", "Electrons between the atoms, as in an electride, count as an atom's unless the density has a maximum there.", "The values leave out spin–orbit coupling."], "values": {"mean_charges_e": {"Y": 1.77, "Hf": 1.82, "As": -1.79}, "charges_of_unlike_sites_e": {"As1": -1.72, "As2": -1.82}, "mean_basin_volumes_Å3": {"Y": 15.0, "Hf": 15.3, "As": 30.3}}, "structure": {"cell": {"a": 4.013, "c": 16.936}, "sites": [["Y", "4e", 0, 0, 0.3328], ["Hf", "2a", 0, 0, 0], ["As", "2b", 0, 0, 0.5], ["As", "4e", 0, 0, 0.1607]], "relaxed_in": "r²SCAN", "starting_structure": "a calculated one from the Alexandria database"}, "ground_state": {"method": "r²SCAN", "program": "our DFT code", "energy_above_hull_meV_per_atom": 51, "magnetic_order": "none"}, "run_times": {"this_property": ["Our DFT code, r²SCAN single point with Bader charges (6 atoms, 576 k-points): 20 s on 4 vCPUs (Intel Xeon)."]}}